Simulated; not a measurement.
{"formula": "Ca6Au2Ga", "space_group": "Fmmm", "property": "optical response and colour of a metal", "method": {"name": "r²SCAN", "program": "dft", "known_error": "In our tests on 21 metals, its reflectance near 633 nm missed the measured one by 4 percentage points in the median, but by 19 to 28 in copper, TiN and AuAl₂, and in an earlier test by 38 in VN."}, "notes": ["The spectrum is that of independent particles, without local fields or spin–orbit coupling. The free electrons' damping isn't calculated, but taken as 0.1 eV. The transitions between bands are smeared by 0.1 eV, and their lifetimes, which would smooth peaks and dips, are left out.", "A reflectance is a flat surface's at normal incidence, and the colour is that of its mirror reflection in daylight. They and ε are means over polarisations. The film is free-standing and has that mean ε, and the sunlight is AM1.5G. The sphere is far smaller than the wavelength, and a value for a range is a mean over photon energy.", "r²SCAN puts the filled d bands of Au too high, so any transitions from them begin too low, in a true metal by some tenths of an eV. Local fields would change ε most for light polarised perpendicular to its layers.", "The lowest plasmon is taken as the first energy at which ε₁ rises through zero with an ε₂ under 2, or under 5 if that zero is sharp. The strongest peak of energy loss can lie far higher. Over 8 eV ε₁ often grazes zero, so the plasmon can be many eV wide, and another zero could have counted. Its energy hasn't been tested against measurement."], "structure": {"cell": {"a": 5.192, "b": 13.251, "c": 15.605}, "sites": [["Ca", "8h", 0, 0.3667, 0], ["Ca", "16m", 0, 0.129, 0.1693], ["Au", "8i", 0, 0, 0.3397], ["Ga", "4a", 0, 0, 0]], "relaxed_in": "r²SCAN", "starting_structure": "a calculated one from the Alexandria database"}, "values": {"unscreened_plasma_energy_of_free_electrons_eV": 3.01, "least_unscreened_plasma_energy_over_polarisations_eV": 2.31, "polarisation_of_plasmon_and_onset": "along b", "lowest_plasmon_eV": 10.23, "interband_onset_eV": null, "reflectance_percent": {"450 nm": 58, "550 nm": 74, "633 nm": 74, "650 nm": 74}, "permittivity_at_633_nm": {"ε1": -12, "ε2": 8.3}, "interband_ε2": {"0.5 eV": 128, "0.75 eV": 41, "1 eV": 20, "1.25 eV": 15, "1.5 eV": 15, "2 eV": 7.5, "3 eV": 2.9, "5 eV": 3.9}, "plasmonic_quality_−ε1/ε2_at_633_nm": 1.4, "colour_CIELAB": {"L*": 89, "a*": -5, "b*": 13, "C*": 14}, "sunlight_absorbed_by_an_opaque_piece_percent": 30, "daylight_through_a_10_nm_film_percent": 52, "width_of_hyperbolic_range_eV": 0.0, "absorption_of_a_small_sphere_in_water_um2_per_um3": {"400 to 700 nm": 55, "700 to 1350 nm": 6.0}, "mean_interband_ε2_from_800_to_2500_nm": 33}, "ground_state": {"method": "r²SCAN", "program": "dft", "energy_above_hull_meV_per_atom": 54, "magnetic_order": "none"}, "notes_on_the_results": {"notes": ["The free electrons' plasma energy is 3.01 eV (2.3 along a, 3.9 along b and 2.5 along c). The plasmon is given for light polarised along b, where the crystal conducts best. That polarisation's ε₁ first rises through zero at 3.58 eV, but with an ε₂ of 2.7 that is too damped to count as a plasmon. With such a loss a zero counts only if its width is under a fifth of its energy, and this one's width is 2.34 eV. The lowest zero that is sharp, or has little loss, is the plasmon at 10.23 eV.", "Up to 8 eV, the mean ε₂ of the transitions between bands has a local peak of 4.2 at 5.4 eV. For light polarised along b, the ε₂ of the transitions between bands is already over 1 at 0.3 eV, the lowest energy that is looked at, so no onset is given. A clear window, in which it stays under 1 just above the plasmon, is looked for only where the plasmon lies under 5 eV.", "Between 0.5 and 5 eV, a small sphere of it in water absorbs with its most prominent peak at 2.76 eV, where its cross-section for each volume is 112 μm² per μm³ and ε is −3.5 + 2.1i for the polarisation that absorbs most. The sphere's plasmon needs ε₁ near −3.5 and a small ε₂.", "From 5.13 eV to 5.47 eV, ε₁ is negative for one polarisation and positive for another, and that is the widest of several such stretches. But to count as hyperbolic it has to be larger in size than ε₂ in both, and no such range is 0.05 eV wide. Within that stretch it comes nearest at 5.41 eV, where ε is −0.38 + 3.7i along a, 0.55 + 5.4i along b and −0.21 + 3.4i along c."]}, "run_times": {"this_property": ["r²SCAN single point with independent-particle optics (9 atoms, 324 k-points, 160 bands, k·p interpolation between the k-points): 2.7 min on 4 vCPUs (Intel Xeon)."]}}